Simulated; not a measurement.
{"formula": "Ag2RuF8", "space_group": "C2/m", "property": "magnetic ground state among collinear orders", "method": {"name": "r²SCAN", "program": "dft", "known_error": "On oxides and halides that come out as metals without a U in our tests, it told rightly whether a magnet has a net moment or is an antiferromagnet in 25 of 44, and gave moments to 32 of 38 that have no magnetic order. Its competing phases and elements may have used one too. Put on one zero, their energies agreed within 0.13 meV per atom in nine of ten, but about one magnetic run in fifty ended in another state."}, "notes": ["The moments are spins alone, and a site's is that within a sphere whose radius is about 0.4 of its atom's shortest bond. That holds only a third to three quarters of a 4d or 5d ion's spin.", "A label such as F1 counts that element's sites, in the structure's order.", "Without a U, r²SCAN can turn an insulating oxide or halide with moments into a metal.", "r²SCAN can give a metal moments that are too large, or that the real one lacks, and can choose the wrong order."], "caution": "Some of these results are doubtful; see the notes after them.", "structure": {"cell": {"a": 9.942, "b": 7.578, "c": 4.384, "beta": 91.17}, "sites": [["Ag", "4i", 0.3758, 0, 0.2441], ["Ru", "2a", 0, 0, 0], ["F", "4i", 0.1488, 0, 0.271], ["F", "4i", 0.395, 0, 0.7448], ["F", "8j", 0.0859, 0.1765, 0.7785]], "relaxed_in": "r²SCAN", "starting_structure": "a calculated one from the Alexandria database"}, "values": {"magnetic_order": "antiferromagnetic", "kind_of_order_is_decided_in_this_method": false, "net_moment_μB_per_formula_unit": 0.0, "site_moments_μB": {"Ag": [0.3, -0.3], "Ru": [1.59, -1.59], "F1": [0.08, -0.08], "F2": [0.15, -0.15], "F3": [0.12, -0.12]}, "list_of_orders": [{"order": "the ground state's order (spins opposed in none of the Ru–Ru pairs at 4.38 Å and all at 6.26 Å)", "energy_meV_per_magnetic_atom": -2.5}, {"order": "parallel spins on Ru with Ag opposed", "energy_meV_per_magnetic_atom": 0}, {"order": "parallel spins on Ru with Ag opposed and other moments on Ag", "energy_meV_per_magnetic_atom": 13.6}, {"order": "spins opposed in none of the Ru–Ru pairs at 4.38 Å and half at 6.26 Å", "energy_meV_per_magnetic_atom": 29}, {"order": "spins opposed in all of the Ru–Ru pairs at 4.38 Å and all at 6.26 Å", "energy_meV_per_magnetic_atom": 71}]}, "ground_state": {"method": "r²SCAN", "program": "dft", "energy_above_hull_meV_per_atom": 42}, "notes_on_the_results": {"notes": ["By their coarse meshes of k-points, the list's energies can be several meV off.", "The magnetic order is undecided, since the lowest states are too close to rank with confidence. One of them has a net moment of 2.0 μB per formula unit, and the values are for another. Spins are parallel out to 4.38 Å, and opposed in all of the Ru–Ru pairs at 6.25 Å and in 2/3 at 7.58 Å. The spins form alternating (100) layers, 5.0 Å apart. The pairs that F bridges at over 140° are Ag–F–Ru at 4.13 Å (143°), all parallel; and Ag–F–Ag at 4.38 Å (170°), all parallel.", "This is the lowest state found from 17 collinear starts. The list's distances and energies, per Ru, are from rougher runs with fewer k-points, on the structure relaxed from parallel spins. With the two compared states relaxed and with the full k-points, this state lies 3.0 meV per Ru below the state whose large Ru spins are parallel. The list leaves out further states, from +13.4 up.", "The ground state leaves out spin–orbit coupling, which is strong on Ru, and can change or remove the moments, and with them the order and any gap."]}}